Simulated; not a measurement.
{"formula": "NaCaMn2(HPO4)2(PO4)", "space_group": "C2/c", "property": "magnetic ground state among collinear orders", "method": {"name": "r²SCAN+U (U = 1.7 eV on Mn)", "program": "dft", "known_error": "On oxides and halides with a U in our tests, it told rightly whether a magnet has a net moment or is an antiferromagnet in 158 of 184, missed measured ordered moments by 0.3 μB on average, and gave an order to 10 of 11 that really have none. Its competing phases and elements may have used one too. Put on one zero, their energies agreed within 0.13 meV per atom in nine of ten, but about one magnetic run in fifty ended in another state."}, "notes": ["The moments are spins alone, and a site's is that within a sphere whose radius is about 0.4 of its atom's shortest bond.", "In our tests on oxides of divalent Mn or Ni, the gap in r²SCAN with a U was mostly too narrow, by up to 1.8 eV."], "caution": "Some of these results are doubtful; see the notes after them.", "structure": {"cell": {"a": 12.523, "b": 12.452, "c": 6.719, "beta": 115.32}, "sites": [["Na", "4e", 0, 0.052, 0.25], ["Ca", "4e", 0, 0.7131, 0.25], ["Mn", "8f", 0.2184, 0.1631, 0.6408], ["H", "8f", 0.1265, 0.5006, 0.8008], ["P", "4e", 0, 0.3099, 0.25], ["P", "8f", 0.2133, 0.1038, 0.1149], ["O", "8f", 0.0451, 0.2373, 0.4565], ["O", "8f", 0.0984, 0.3821, 0.2411], ["O", "8f", 0.1487, 0.0021, 0.5939], ["O", "8f", 0.1527, 0.4223, 0.8402], ["O", "8f", 0.1601, 0.1691, 0.902], ["O", "8f", 0.2171, 0.1704, 0.3082]], "relaxed_in": "r²SCAN+U (U = 1.7 eV on Mn)", "starting_structure": "a measured one from the Crystallography Open Database"}, "values": {"magnetic_order": "antiferromagnetic", "kind_of_order_is_decided_in_this_method": true, "net_moment_μB_per_formula_unit": 0.0, "site_moments_μB": {"Mn": [4.27, -4.27]}, "list_of_orders": [{"order": "the ground state's order (spins opposed in all of the Mn–Mn pairs at 3.19 Å, all at 5.03 Å, all at 5.27 Å and all at 5.74 Å)", "energy_meV_per_magnetic_atom": -6.7}, {"order": "spins opposed in all of the Mn–Mn pairs at 3.19 Å, all at 5.03 Å, all at 5.27 Å and none at 5.74 Å", "energy_meV_per_magnetic_atom": -6.5}, {"order": "spins opposed in all of the Mn–Mn pairs at 3.19 Å, all at 5.03 Å, none at 5.27 Å and all at 5.74 Å", "energy_meV_per_magnetic_atom": -6.3}, {"order": "spins opposed in all of the Mn–Mn pairs at 3.19 Å, all at 5.03 Å, none at 5.27 Å and none at 5.74 Å", "energy_meV_per_magnetic_atom": -6.2}, {"order": "parallel spins", "energy_meV_per_magnetic_atom": 0}]}, "ground_state": {"method": "r²SCAN+U", "program": "dft", "energy_above_hull_meV_per_atom": 0}, "notes_on_the_results": {"notes": ["By their coarse meshes of k-points, the list's energies can be several meV off.", "Spins are opposed in all of the Mn–Mn pairs at 3.19 Å. The spins form (1 0 −1) layers 1.0 to 2.3 Å apart, two up and two down.", "This is the lowest state found from ten collinear starts. The list's distances and energies, per Mn, are from rougher runs with fewer k-points, on the structure relaxed from parallel spins. With the full k-points, and relaxed only where that promised a gain, this state lies 6.7 meV per Mn below parallel spins. Relaxing this order promised next to no gain, so its structure is the one to which the parallel start relaxed. The list leaves out further states, from −3.8 up."]}}